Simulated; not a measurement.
{"formula": "KAl3(SO4)2(OH)6", "space_group": "R-3m", "property": "dielectric response", "method": {"name": "r²SCAN perturbation theory, at 0 K", "program": "dft"}, "notes": ["Harmonic stretches of bonds to H lie several per cent above the real ones.", "Any group that turns in the real crystal, and would add to the static permittivity, is held here in one orientation.", "The indices and the reflectance, at normal incidence, hold well below the gap and above the vibrations, and the polarisability is by Clausius and Mossotti's relation. A single permittivity is a mean over directions, and the single index and the reflectance follow from the mean electronic permittivity. The principal indices are listed lowest first, and the birefringence is their spread.", "Tensors have x along a and y in the plane of a and b, and a Born tensor is that of the atom at its site's listed position, with a row for each direction of the field. An element's sites are numbered in the structure's order.", "The listed frequencies are harmonic, at Γ and transverse, with each degenerate set given once. Stability away from Γ wasn't calculated.", "The remaining notes are on the crystal's structure and ground state.", "The gap in r²SCAN is typically 20 to 30% too narrow, by our tests."], "values": {"static_permittivity": 5.58, "electronic_permittivity": 2.51, "ionic_permittivity": 3.07, "refractive_index": 1.58, "principal_refractive_indices": [1.577, 1.577, 1.6], "birefringence": 0.023, "reflectance_below_the_gap": 0.051, "electronic_polarisability_Å3_per_formula_unit": 19.5, "static_permittivity_tensor": [[5.37, 0, 0], [0, 5.37, 0], [0, 0, 6.0]], "electronic_permittivity_tensor": [[2.49, 0, 0], [0, 2.49, 0], [0, 0, 2.56]], "born_charges_e": [{"site": "K", "mean": 1.26}, {"site": "Al", "mean": 3.04, "tensor": [[2.92, 0, 0], [0, 3.17, 0.65], [0, 0.04, 3.02]]}, {"site": "H", "mean": 0.54, "tensor": [[0.57, -0.08, -0.17], [-0.08, 0.49, 0.1], [-0.25, 0.15, 0.58]]}, {"site": "S", "mean": 3.55, "tensor": [[3.38, 0, 0], [0, 3.38, 0], [0, 0, 3.9]]}, {"site": "O1", "mean": -1.48, "tensor": [[-1.03, 0, 0], [0, -1.03, 0], [0, 0, -2.38]]}, {"site": "O2", "mean": -1.51, "tensor": [[-1.78, 0.5, -0.56], [0.5, -1.2, 0.32], [-0.46, 0.27, -1.55]]}, {"site": "O3", "mean": -1.46, "tensor": [[-1.43, -0.22, 0.15], [-0.22, -1.68, -0.09], [0.15, -0.09, -1.26]]}], "infrared_active_frequencies_cm-1": [128, 177, 192, 228, 286, 306, 331, 359, 405, 485, 509, 537, 600, 621, 625, 640, 651, 695, 1013, 1076, 1168, 1194, 3629, 3658], "permittivity_that_each_adds": [0.31, 0.23, 0.02, 0.14, 0.18, 0.02, 0.24, 0.22, 0.43, 0.01, 0.06, 0.02, 0.31, 0.24, 0.11, 0.01, 0.04, 0.09, 0.01, 0.25, 0.0, 0.08, 0.01, 0.01], "other_optical_frequencies_cm-1": [159, 164, 184, 239, 243, 260, 288, 345, 383, 466, 481, 511, 577, 611, 645, 651, 654, 831, 1013, 1052, 1081, 1109, 1158, 1178, 3626, 3662], "highest_polar_longitudinal_frequency_cm-1": 3677}, "measured": ["Measured: size of the birefringence 0.02 (alunite, at 589 nm, uniaxial positive).", "Measured: size of the birefringence 0.02 (alunite, single crystal, at 589 nm)."], "structure": {"cell": {"a": 6.993, "c": 17.244}, "sites": [["K", "3a", 0, 0, 0], ["Al", "9d", 0.5, 0, 0.5], ["H", "18h", 0.1372, 0.8628, 0.5537], ["S", "6c", 0, 0, 0.3035], ["O", "6c", 0, 0, 0.388], ["O", "18h", 0.1153, 0.8847, 0.726], ["O", "18h", 0.1261, 0.8739, 0.1403]], "relaxed_in": "r²SCAN", "starting_structure": "a measured one from the Crystallography Open Database"}, "ground_state": {"method": "r²SCAN", "program": "dft", "energy_above_hull_meV_per_atom": 0, "magnetic_order": "none"}, "notes_on_the_results": {"notes": ["Of the 3.07 that the ions add to the mean permittivity, 0.43 comes from the vibration at 405 cm⁻¹ (kinetic energy 51% O and 43% Al), 0.31 from that at 600 cm⁻¹ (52% Al and 35% O) and 0.31 from that at 128 cm⁻¹ (79% K and 13% O). The polar vibrations' mean frequency, weighted by what each adds and taken over inverse squares, is 273 cm⁻¹.", "The lowest optical vibration's kinetic energy is 79% K and 13% O, and the highest one's 94% H.", "The structure's symmetry forbids piezoelectricity."], "on_the_method": {"known_error": "In our tests against measurements, in r²SCAN, electronic permittivities of main-group and closed-shell compounds were typically 4% too high (65 crystals), and static ones under 20 were 4% off (85, mostly measured at room temperature), but no tested crystal was molecular or hydrogen-bonded."}}, "run_times": {"this_property": ["r²SCAN DFPT Γ-point phonons, permittivity and Born charges with their ground state (26 atoms, 50 k-points, further k-points of its own for the field's response): 32 s on 16 vCPUs (AMD EPYC)."]}}